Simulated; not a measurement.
{"formula": "C16H13CuIN2P", "space_group": "P-1", "property": "spin–orbit splittings at the band edges", "method": {"name": "r²SCAN with spin–orbit coupling", "program": "dft", "known_error": "In our tests on 11 semiconductors with no atom heavier than tellurium, r²SCAN's split-off energies were typically 5% under the measured ones (in Carrier and Wei, arXiv:cond-mat/0403409), while its gaps are usually too narrow, and its spin splittings have had only one test against measurement (Sakano et al., arXiv:1205.3005)."}, "notes": ["The bands, and so the gap, were made self-consistent with spin–orbit coupling, with no atom moved.", "The crystal has an inversion, which with time reversal keeps every level twofold, so no band's spins are split.", "Coordinates of k are in the reciprocal axes of the conventional cell.", "The remaining notes are on the crystal's structure and ground state.", "r²SCAN binds monovalent Cu in halides too weakly against divalent Cu and the metal, by 0.3 to 0.5 eV for each Cu atom in our tests against measurement. So it makes the real CuCl, CuBr and CuI unstable, and halides with less Cu too stable.", "r²SCAN+rVV10 puts Cu's and Ag's filled d levels too high, so such a compound's gap is typically 0.6 to 1.1 eV too narrow, and can close."], "structure": {"cell": {"a": 9.046, "b": 9.352, "c": 9.573, "alpha": 89.87, "beta": 91.87, "gamma": 110.76}, "sites": [["N", "2i", 0.0348, 0.2584, 0.0133], ["N", "2i", 0.1797, 0.6018, 0.8289], ["H", "2i", 0.0926, 0.0517, 0.6818], ["H", "2i", 0.115, 0.8336, 0.3148], ["H", "2i", 0.1512, 0.5378, 0.6209], ["H", "2i", 0.2057, 0.1931, 0.1114], ["H", "2i", 0.2573, 0.0629, 0.9002], ["H", "2i", 0.2905, 0.9661, 0.5571], ["H", "2i", 0.3542, 0.5913, 0.3623], ["H", "2i", 0.3933, 0.8633, 0.7608], ["H", "2i", 0.3823, 0.968, 0.0943], ["H", "2i", 0.4137, 0.2385, 0.496], ["H", "2i", 0.4173, 0.5201, 0.6053], ["H", "2i", 0.3956, 0.4019, 0.1865], ["H", "2i", 0.4912, 0.3251, 0.967], ["Cu", "2i", 0.0479, 0.4103, 0.1678], ["C", "2i", 0.0409, 0.8285, 0.2225], ["C", "2i", 0.0758, 0.1076, 0.7756], ["C", "2i", 0.0582, 0.7532, 0.1019], ["C", "2i", 0.1411, 0.1883, 0.013], ["C", "2i", 0.1671, 0.1143, 0.8966], ["C", "2i", 0.2334, 0.5648, 0.7104], ["C", "2i", 0.2766, 0.6384, 0.9437], ["C", "2i", 0.3551, 0.7676, 0.2183], ["C", "2i", 0.3898, 0.041, 0.6197], ["C", "2i", 0.3833, 0.5582, 0.7018], ["C", "2i", 0.4122, 0.7104, 0.3346], ["C", "2i", 0.4323, 0.6428, 0.9401], ["C", "2i", 0.4264, 0.9221, 0.1841], ["C", "2i", 0.4473, 0.9829, 0.7347], ["C", "2i", 0.4597, 0.1941, 0.5853], ["C", "2i", 0.4853, 0.5998, 0.8182], ["P", "2i", 0.1889, 0.6416, 0.1133], ["I", "2i", 0.1038, 0.2881, 0.3963]], "relaxed_in": "r²SCAN+rVV10", "starting_structure": "a measured one from the Crystallography Open Database"}, "values": {"r²SCAN_gap_without_the_coupling_eV": 2.12, "r²SCAN_gap_with_the_coupling_eV": 2.09, "valence_top_at": "zone-boundary point k = (0, 0.5, 0)", "conduction_bottom_at": "near k = (0.42, −0.5, 0.42)", "valence_spin_splitting_meV": 0, "valence_spin_splitting_coefficient_α_eV_Å": 0, "conduction_spin_splitting_meV": 0, "conduction_spin_splitting_coefficient_α_eV_Å": 0}, "ground_state": {"method": "r²SCAN+rVV10", "program": "dft", "energy_above_hull_meV_per_atom": 213, "magnetic_order": "none"}, "notes_on_the_results": {"notes": ["Without the coupling, neither edge is a threefold level that lies clear of the other bands, so no split-off energy is given."]}, "run_times": {"this_property": ["r²SCAN single point, 2 runs (68 atoms): 18 s (3×3×3 k-mesh) and 29 s (48 k-points) on 16 vCPUs (Intel Xeon).", "r²SCAN single point with band energies, 2 runs (68 atoms, 3×3×3 k-mesh): 25 s (bands at 60 k-points) and 72 s (bands at 69 k-points) on 16 vCPUs.", "r²SCAN+SOC single point with band energies (68 atoms, 3×3×3 k-mesh, with a search for the band edges over many further k-points): 2.1 min on 16 vCPUs (Intel Xeon).", "Together these used 73 vCPU-minutes."]}}